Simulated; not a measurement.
{"formula": "Cd2Si(P2O7)2", "space_group": "C2/c", "property": "surface energy and band edges", "of": {"face": "(1 1 0)", "termination": "O (out of PO), with Cd (out of CdO) at 0.82 Å, O at 0.93 Å, half a plane of O at 1.31 Å, P at 1.45 Å, O (out of CdO) at 1.88 Å, O at 1.98 Å, PO at 2.29 Å, 2 O at 2.39 Å, P (out of PO) at 2.62 Å and O at 2.76 Å beneath it as cut"}, "method": {"name": "r²SCAN on a slab", "program": "dft"}, "notes": ["The cut isn't flat, but goes round some atoms.", "The cut breaks 9.0 Cd–O (2.19 to 2.35 Å) bonds per nm², for the two new faces together.", "The slab is bare and stoichiometric. A learned potential (PET-OMat) chose its cut and starting positions, from which r²SCAN relaxed it, with its middle held.", "The remaining notes are on the crystal's structure and ground state.", "The gap in r²SCAN is typically 20 to 30% too narrow, by our tests."], "caution": "Some of these results are doubtful; see the notes after them.", "structure": {"cell": {"a": 17.321, "b": 5.171, "c": 12.545, "beta": 103.38}, "sites": [["Cd", "8f", 0.2446, 0.1561, 0.1317], ["Si", "4e", 0, 0.8588, 0.25], ["P", "8f", 0.118, 0.3543, 0.6295], ["P", "8f", 0.1314, 0.1746, 0.4139], ["O", "8f", 0.0415, 0.3237, 0.6751], ["O", "8f", 0.0636, 0.04, 0.3285], ["O", "8f", 0.089, 0.2114, 0.5139], ["O", "8f", 0.1323, 0.3663, 0.1146], ["O", "8f", 0.1476, 0.431, 0.3704], ["O", "8f", 0.1863, 0.1993, 0.6974], ["O", "8f", 0.2, 0.0086, 0.9508]], "relaxed_in": "r²SCAN", "starting_structure": "a calculated one from the Materials Project", "slab": {"atoms": 210, "thickness_A": 24.7, "surface_cell": {"a": 9.04, "b": 12.54, "gamma": 102.8}}}, "values": {"surface_energy_J_per_m2": null, "ionisation_energy_eV": null, "electron_affinity_eV": null}, "ground_state": {"method": "r²SCAN", "program": "dft", "energy_above_hull_meV_per_atom": 4, "magnetic_order": "none"}, "notes_on_the_results": {"notes": ["More than 3.5 Å below the face, neighbouring atoms move 0.8 Å against each other as the slab relaxes, so it may no longer be a piece of this crystal. So its figures are unreliable, and none is given as a value.", "The remaining notes are on the crystal's structure and ground state.", "Learned potentials relaxed some other structures of this formula and put them higher, and DFT didn't calculate them, so one may still be lower."], "on_the_method": {"known_error": "None applies, since it gives no value."}}, "run_times": {"this_property": ["The learned potential PET-OMat, first guess at the structure, which DFT may not use (42 atoms): 8 s on 4 vCPUs (AMD EPYC).", "The learned potential PET-OMat, screening and relaxations of candidate slabs, 3 runs (at most 128 atoms): from 3.4 min (1 face) to 24 min (13 faces) on 16 vCPUs (AMD EPYC), summing to 33 min.", "r²SCAN relaxation in a fixed cell, 6 runs (cell with vacuum): from 30 s (42 atoms, 8 k-points, 8 steps) to 8.2 min (210 atoms, 4 k-points, 11 steps) on 16 vCPUs, summing to 16 min.", "r²SCAN single point, 10 runs: from 14 s (42 atoms, 24 k-points) to 3.2 min (210 atoms, 6 k-points, cell with vacuum) on 16 vCPUs (Intel Xeon), summing to 9.6 min.", "r²SCAN single point with band energies, 3 runs (cell with vacuum): from 1.7 min (84 atoms, 12 k-points, bands at 22 k-points) to 10 min (210 atoms, 6 k-points, bands at 14 k-points) on 16 vCPUs (Intel Xeon), summing to 14 min.", "r²SCAN single point with band energies, 2 runs (42 atoms, bands at 1 k-point): 34 s (15 k-points) and 37 s (16 k-points) on 4 vCPUs (Intel Xeon).", "HSE06 single point with band energies (42 atoms, 15 k-points, bands at 2 k-points): 57 s on 16 vCPUs (Intel Xeon).", "HSE06 single point (84 atoms, 3 k-points, cell with vacuum): 1.8 min on 16 vCPUs (Intel Xeon).", "Together these used 20 vCPU-hours.", "These runs were for 3 cuts of its faces together."]}}